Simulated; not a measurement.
{"formula": "V3SiN", "space_group": "Cmcm", "property": "orbital make-up of the electronic states", "method": {"name": "r²SCAN, with Löwdin's projections of the states", "program": "our DFT code", "known_error": "In our tests on 61 crystals, our DFT code and VASP agreed within 0.05 eV on a centre and 1 point on a share nine times in ten, but another choice of orbitals often changes a share by 10 to 60% of itself, and typically moves a centre by 0.1 eV, or by 0.3 for an early metal's d and 0.7 for a metal's p."}, "notes": ["Our DFT code projects the states on free atoms' orbitals, made orthogonal by Löwdin's method, and our own script averages over energy, so counts and shares are approximate.", "A shell's centre is the mean energy of the middle 80% of its filled states, over all its element's atoms, and its marks are the means around their 10% and 90% points. Its count includes its share of the bonds, so a formally empty shell has one too.", "What a shell has below the lowest energy that is counted, as in the 2s bands of N, O and F, is left out, so its count can be short.", "Energies are from the Fermi level, and states are counted down to −12 eV. A shell may have gaps between its marks, so its centre is a mean and needn't be a level. Weight in a distant band can pull a mark far out, and the centre too.", "Densities of states are of both spins, and are converged to about 5%, except beside narrow peaks and in dips. Those at the Fermi level are averaged over about 0.1 eV, so beside a steep edge they take in its tail.", "The rest of the states lies in shells that aren't named, such as most elements' outer s, or in no orbital, as between the atoms. Most metals' empty p shells aren't projected on, so their neighbours' counts and shares take in part of that weight."], "values": {"filled_shells": {"V 3d": {"electrons_per_atom": 3.9, "centre_eV": -2.52, "lower_mark_eV": -6.4, "upper_mark_eV": -0.4}, "Si 3p": {"electrons_per_atom": 3.0, "centre_eV": -4.07, "lower_mark_eV": -6.8, "upper_mark_eV": -2.3}, "N 2p": {"electrons_per_atom": 4.1, "centre_eV": -6.36, "lower_mark_eV": -7.4, "upper_mark_eV": -4.5}}, "states_at_the_fermi_level_per_eV_per_atom": 0.54, "mean_states_per_eV_per_atom_in_ranges_from_the_fermi_level": {"−1.5 to 0 eV": 0.54, "−0.3 to 0 eV": 0.57, "0 to 0.3 eV": 0.72, "0 to 1.5 eV": 1.1}, "shares_at_the_fermi_level_percent": {"V 3d": 91, "N 2p": 3, "Si 3p": 2, "the rest": 3}, "states_at_the_fermi_level_per_eV_per_atom_of_its_element": {"V 3d": 0.83, "Si 3p": 0.057, "N 2p": 0.088}}, "structure": {"cell": {"a": 3.006, "b": 9.785, "c": 7.646}, "sites": [["V", "4c", 0, 0.0469, 0.25], ["V", "8f", 0, 0.3673, 0.0455], ["Si", "4c", 0, 0.746, 0.25], ["N", "4a", 0, 0, 0]], "relaxed_in": "r²SCAN", "starting_structure": "a calculated one, made by putting other elements into a structure from the Materials Project or the Crystallography Open Database and relaxing it with the learned potential PET-OMat"}, "ground_state": {"method": "r²SCAN", "program": "our DFT code", "energy_above_hull_meV_per_atom": 31, "magnetic_order": "none"}, "notes_on_the_results": {"notes": ["Within 1.5 eV of the Fermi level the density of states, per eV and atom and averaged over about 0.1 eV, is highest (1.49) at the upper end of that range. Within 1.5 eV of the Fermi level it is lowest (0.44) at −0.95 eV."]}, "run_times": {"this_property": ["Our DFT code, r²SCAN single point with density of states (10 atoms, 720 k-points, 4,761-point k-mesh for the density of states): 31 s on 16 vCPUs (AMD EPYC)."]}}